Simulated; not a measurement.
{"formula": "MnPtGa", "space_group": "P6_3/mmc", "property": "relaxed structure and ground state", "method": {"name": "HSEsol", "program": "dft", "in_general": "The crystal is relaxed with density functional theory in a plane-wave PAW code, using HSEsol, a hybrid of PBEsol with a quarter of exact exchange at short range, with spin. DFT starts from a learned potential's guess (PET-MAD or PET-OMat) where that lies near the starting structure, and from the starting structure too where the guess goes far. A few collinear magnetic orders are tried wherever a moment survives, and the relaxation keeps the starting symmetry unless such an order lowers it. All this is at 0 K, for perfectly ordered crystals, without zero-point energy, spin–orbit coupling, a Hubbard U or long-range dispersion forces. Here r²SCAN relaxes each crystal first and searches its magnetic orders. HSEsol then relaxes it again on a coarser k-mesh, and its energy is corrected to the usual mesh by the change that r²SCAN shows between the two. In HSE06, where we tested it, that leaves an error of about 2 meV per atom in an insulator, and up to 20 in a metal. Where both functionals give a crystal no moments and a gap of over 0.15 eV, and r²SCAN shows that the coarser mesh displaces its structure, that is corrected in the same way.", "caveats": ["In a magnetic alloy or element, HSEsol has several states of the d orbitals, and one of lower symmetry may lie below this one. In our tests in HSE06 one did in four of eight such metals, by 0.04 to 0.21 eV per atom. Opposed spins can themselves lower the symmetry and reach such a state, so the difference between the two orders may be off by as much.", "HSEsol keeps HSE06's screening length, which HSE06's authors chose partly by its agreement with 13 solids' measured band gaps."]}, "notes": ["In a magnetic alloy or element, HSEsol has several states of the d orbitals, and one of lower symmetry may lie below this one. In our tests in HSE06 one did in four of eight such metals, by 0.04 to 0.21 eV per atom. Opposed spins can themselves lower the symmetry and reach such a state, so the difference between the two orders may be off by as much.", "HSEsol began from r²SCAN's result, and ran on a coarser k-mesh. Its energy is corrected to the usual mesh by the change that r²SCAN shows between the two, which in a metal leaves it uncertain by 5 to 20 meV per atom."], "values": {"volume_Å3_per_atom": 15.04, "density_g_per_cm3": 11.77, "formation_energy_eV_per_atom": -0.762, "band_gap_eV": 0.0, "magnetic_order": "ferromagnetic", "net_spin_moment_μB_per_formula_unit": 4.35, "largest_atomic_spin_moment_μB": 4.26}, "structure": {"cell": {"a": 4.325, "c": 5.57}, "sites": [["Mn", "2a", 0, 0, 0], ["Pt", "2c", "1/3", "2/3", 0.25], ["Ga", "2d", "1/3", "2/3", 0.75]], "relaxed_in": "HSEsol", "starting_structure": "a measured one from the Crystallography Open Database", "before_relaxation": {"space_group": "P6_3/mmc", "cell": {"a": 4.328, "c": 5.576}, "sites": [["Mn", "2a", 0, 0, 0], ["Pt", "2c", "1/3", "2/3", 0.25], ["Ga", "2d", "1/3", "2/3", 0.75]]}}, "measured": ["Measured at an unlisted temperature: a = 4.328 Å and c = 5.576 Å (Journal of the Less-Common Metals 99, 125, 1984; COD 1523336). The relaxed volume is 0.2% smaller."], "notes_on_the_results": {"notes": ["Relaxed MnPtGa: space group P6_3/mmc, 6 atoms in the primitive cell, 15.04 Å³ per atom, 11.77 g/cm³", "Neighbours: Mn has 2 Mn at 2.79 Å, 6 Pt at 2.86 Å and 6 Ga at 2.86 Å. Pt has 5 Ga (3 at 2.50 and 2 at 2.79 Å) and 6 Mn at 2.86 Å. Ga has 5 Pt (3 at 2.50 and 2 at 2.79 Å) and 6 Mn at 2.86 Å. The shortest Pt–Pt distance is 3.74 Å and Ga–Ga 3.74 Å.", "Formation energy: −0.762 eV per atom, from antiferromagnetic δ-Mn (space group Im-3m, not its usual form), fcc Pt (space group Fm-3m, ferromagnetic in the lowest state that our search found in HSEsol, unlike the real metal) and α-Ga (space group Cmce).", "Magnetism: undecided, since HSEsol can't rank its best parallel and opposed orders. The results here are for the one that is ferromagnetic, with a net moment of 4.35 μB per formula unit (μ₀M = 1.124 T). The moments within atomic spheres, whose radii are about 0.4 of each atom's shortest bond and so grow with it, are Mn 4.26, Pt 0.14, Ga −0.06 μB. r²SCAN searched the magnetic orders from seven collinear starts, and its best with opposed spins was then relaxed in HSEsol too. In HSEsol that lies 30 meV per Mn above parallel spins, give or take 60 on these k-meshes, which is too little to rank them. In r²SCAN itself, the best order with opposed spins lies 8.4 meV per Mn above parallel spins.", "r²SCAN had relaxed the crystal to 15.06 Å³ per atom.", "Band gap (HSEsol): none, so it is a metal."]}, "run_times": {"this_calculation": ["r²SCAN single point, 12 runs (spin-polarised): from 4 s (6 atoms, 48 k-points) to 15 s (24 atoms, 12 k-points) on 4 vCPUs (AMD EPYC), summing to 2.1 min.", "r²SCAN single point, 5 runs (spin-polarised): from 10 s (12 atoms, 480 k-points) to 1.9 min (24 atoms, 324 k-points) on 16 vCPUs, summing to 3.2 min.", "r²SCAN relaxation, 5 runs (spin-polarised): from 7 s (6 atoms, 1,296 k-points, 5 steps) to 44 s (24 atoms, 112 k-points, 5 steps) on 16 vCPUs, summing to 1.8 min.", "HSEsol single point, 4 runs (spin-polarised): from 14 s (6 atoms, 48 k-points) to 4.5 min (24 atoms, 12 k-points) on 16 vCPUs, summing to 7.6 min.", "HSEsol relaxation, 2 runs (spin-polarised): 37 s (6 atoms, 48 k-points, 3 steps) and 8.6 min (24 atoms, 12 k-points, 4 steps) on 16 vCPUs (AMD EPYC).", "Together these used 5.9 vCPU-hours."]}}